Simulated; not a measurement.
{"formula": "Mn2GeI6", "space_group": "P-31m", "property": "magnetic ground state among collinear orders", "method": {"name": "r²SCAN+U+rVV10 (U = 1.7 eV on Mn)", "program": "dft", "known_error": "On oxides and halides with a U in our tests, it told rightly whether a magnet has a net moment or is an antiferromagnet in 158 of 184, missed measured ordered moments by 0.3 μB on average, and gave an order to 10 of 11 that really have none. Its competing phases and elements may have used any of our builds. Put on one zero, their energies agreed within 0.13 meV per atom in nine of ten, but about one magnetic run in fifty ended in another state."}, "notes": ["The moments are spins alone, and a site's is that within a sphere whose radius is about 0.4 of its atom's shortest bond.", "The values with spin–orbit coupling rest on a further run, with no atom moved and the spins started along c. All the others leave it out.", "In our tests on five chlorides and bromides, the gap in r²SCAN with a U was up to 1.5 eV too narrow.", "With spin–orbit coupling a gap in r²SCAN+U+rVV10 is usually too narrow, so it needn't be nearer the real one than the gap without."], "caution": "Some of these results are doubtful; see the notes after them.", "structure": {"cell": {"a": 7.235, "c": 6.856}, "sites": [["Mn", "2c", "1/3", "2/3", 0], ["Ge", "1a", 0, 0, 0], ["I", "6k", 0.3408, 0, 0.246]], "relaxed_in": "r²SCAN+U+rVV10 (U = 1.7 eV on Mn)", "starting_structure": "a calculated one from the Alexandria database"}, "values": {"magnetic_order": "antiferromagnetic", "kind_of_order_is_decided_in_this_method": true, "net_moment_μB_per_formula_unit": 0.0, "site_moments_μB": {"Mn": [4.63, -4.63], "I": [0.04, -0.04]}, "with_spin_orbit": {"sizes_of_spin_moments_μB": {"Mn": 4.62}}, "without_it_on_the_same_k_points": {"sizes_of_spin_moments_μB": {"Mn": 4.63}}, "list_of_orders": [{"order": "the ground state's order (spins opposed in none of the Mn–Mn pairs at 4.18 Å and all at 6.86 Å)", "energy_meV_per_magnetic_atom": -1.1}, {"order": "spins opposed in 1/3 of the Mn–Mn pairs at 4.18 Å and all at 6.86 Å", "energy_meV_per_magnetic_atom": -0.8}, {"order": "spins opposed in 1/3 of the Mn–Mn pairs at 4.18 Å and none at 6.86 Å", "energy_meV_per_magnetic_atom": -0.8}, {"order": "parallel spins", "energy_meV_per_magnetic_atom": 0}, {"order": "spins opposed in all of the Mn–Mn pairs at 4.18 Å and all at 6.86 Å", "energy_meV_per_magnetic_atom": 0.8}]}, "ground_state": {"method": "r²SCAN+U+rVV10", "program": "dft", "energy_above_hull_meV_per_atom": 0}, "notes_on_the_results": {"notes": ["By their coarse meshes of k-points, the list's energies can be several meV off.", "Spins are parallel out to 4.18 Å, and opposed in all of the Mn–Mn pairs at 6.86 Å and in none at 7.23 Å. The spins form alternating (001) layers, 6.9 Å apart.", "This is the lowest state found from 13 collinear starts. The list's distances and energies, per Mn, are from rougher runs with fewer k-points, on the structure relaxed from parallel spins. With the full k-points, and relaxed only where that promised a gain, this state lies 1.0 meV per Mn below parallel spins. Relaxing this order promised next to no gain, so its structure is the one to which the parallel start relaxed. The list leaves out further states, from +0.5 up.", "The ground state's band edges weren't searched for again with spin–orbit coupling, so its gap with that may be too wide."]}}